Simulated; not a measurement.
{"formula": "Co4SnS8", "space_group": "F-43m", "property": "Mössbauer parameters", "of": {"nucleus": "119Sn"}, "method": {"name": "r²SCAN", "program": "dft", "known_error": "In our tests its isomer shifts missed 27 measured ones by 0.12 mm/s on average, and its splittings were typically a quarter off, and too large for tin(II)."}, "notes": ["The parameters are for atoms at rest. Velocities are for the γ ray of 23.87 keV.", "The isomer shift is against CaSnO₃ or SnO₂, from the density at the nucleus by a straight line that is fitted to the measured shifts of 27 sites. How well it ranks similar crystals hasn't been tested.", "The values leave out spin–orbit coupling."], "values": {"sites": {"Sn": {"isomer_shift_mm_per_s": 1.67, "quadrupole_splitting_mm_per_s": 0}}}, "structure": {"cell": {"a": 9.742}, "sites": [["Co", "16e", 0.3808, 0.3808, 0.3808], ["Sn", "4a", 0, 0, 0], ["S", "16e", 0.1429, 0.1429, 0.1429], ["S", "16e", 0.6075, 0.6075, 0.6075]], "relaxed_in": "r²SCAN", "starting_structure": "a calculated one from the Alexandria database"}, "ground_state": {"method": "r²SCAN", "program": "dft", "energy_above_hull_meV_per_atom": 48, "magnetic_order": "none"}, "notes_on_the_results": {"notes": ["By Löwdin's projections, Sn's valence shell holds 1.25 s and 1.93 p electrons. These counts move charge from anions to cations, so they compare only between sites with like neighbours, and to about 0.03 electron. In a few test crystals an s electron was worth about +3.6 mm/s of shift, and a p electron −0.4.", "The remaining notes are on the crystal's structure and ground state.", "At its size, the gap in r²SCAN is typically 20 to 40% too narrow, by our tests, and can be under half the real one."]}, "run_times": {"this_property": ["r²SCAN single point with electric field gradients (13 atoms, 6×6×6 k-mesh): 12 s on 4 vCPUs (AMD EPYC).", "r²SCAN single point (13 atoms, 6×6×6 k-mesh): 12 s on 4 vCPUs (AMD EPYC).", "Together these used 96 vCPU-seconds."]}}